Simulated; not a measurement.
{"material": "amorphous Sc₀.₇Mg₀.₃O₀.₈₂N₀.₃₅ on GaN", "family": "amorphous insulators on GaN and silicon carbide", "design": {"channel": "GaN", "host": "Sc", "guest": "Mg", "share": 0.3, "nitrogen": 0.3}, "what": "one cell of amorphous Sc₀.₇Mg₀.₃O₀.₈₂N₀.₃₅", "formula": "Mg16Sc37N19O43", "method": "Quenched from the melt with the learned potential PET-MAD, which also gave the vibrations, and relaxed with its cell in r²SCAN (our DFT code). The gap with vibrations is from one snapshot, so its difference from the gap at rest is noisy. A gap is at Γ. It passes over one filled level for every 20 anions, and up to as many empty ones that are spread over fewer than ten atoms. Our DFT code is version 0.2.0, and VASP is version 6.6.1, in our patched build r10. PET-MAD gives forces in two ways, as the gradient of its energy and by a quicker direct prediction, which needn't agree with it. This cell was quenched with the gradient, and the glasses in the method's own check against measurements with the direct forces. The optical permittivity is from r²SCAN in VASP.", "check_against_measurements": {"summary": "Barriers for holes were compared with 18 photoemission values from three groups, mostly of simple oxides on GaN. A change of insulator within one group's values was 0.63 eV off, against 1.03 eV for predicting no change, but among the metal oxides alone it was hardly better than predicting no change. Barriers for electrons failed the same check (1.6 eV off, no better than no change), and oxynitrides, the interface's own dipole and the other properties are unchecked.", "properties": {"barrier for holes": {"bar": "missed, with an error in a change of 0.63 eV, where 0.5 was allowed and predicting no change gives 1.03", "least_change_taken_as_resolved": "0.65 eV"}}, "failed": {"barrier for electrons": "an error in a change of 1.63 eV, against a bar of 0.50 and 1.60 for predicting no change"}}, "known_limit": "Against 12 measured cases on GaN and SiC, ten of this method's conduction edges were within about 0.8 eV, as often high as low. MgO's was about 3 eV too low, and that of an oxide of Al and Ti 1.5 eV too high. So a change in the barrier for electrons between insulators was no better than predicting none.", "caveats": ["By our own rule, a cell is partly crystallised if its cations' strongest Bragg peak is over half a perfect crystal's. Glassy ones have 0.15 to 0.4 of it, and some lie between.", "The hybrid's gaps of these glasses can miss those of real films by about 2 eV either way. Silica's is 9.9 eV against a measured 8.9 (Afanas'ev and Stesmans, 2000), and MgO's barriers on GaN are 2.3 eV for holes and 0.1 for electrons, against a measured 1.2 and 2.8 (Supardan and colleagues, 2019)."], "quench_ps": 14.1, "partly_crystallised": false, "density_g_cm3": 3.546, "optical_permittivity_zz": 4.889, "gap_ev": {"r2scan": 2.886, "hse06": 3.736, "dielectric_dependent_pbe0": 4.111, "dielectric_dependent_pbe0_with_vibrations": 4.058}, "cations": {"Mg": {"anions_around": 4.875, "median_bond_angstrom": 2.095}, "Sc": {"anions_around": 5.622, "median_bond_angstrom": 2.132}}, "largest_force_left_ev_angstrom": 0.042, "structure_from_learned_potential": {"lattice_angstrom": [[11.212, 0.0, 0.0], [0.0, 11.212, 0.0], [0.0, 0.0, 11.212]], "sites_fractional": [["N", 0.3366, 0.8401, 0.2676], ["O", 0.7809, 0.465, 0.8176], ["Sc", 0.5411, 0.7304, 0.6093], ["N", 0.2822, 0.343, 0.8028], ["Sc", 0.9864, 0.7934, 0.6654], ["Sc", 0.7477, 0.0236, 0.7244], ["Mg", 0.989, 0.4279, 0.0396], ["Sc", 0.8885, 0.9963, 0.4967], ["N", 0.2033, 0.6441, 0.3821], ["Sc", 0.9308, 0.4894, 0.7235], ["O", 0.2373, 0.0146, 0.0867], ["Sc", 0.4695, 0.2775, 0.6124], ["Sc", 0.4572, 0.9926, 0.8159], ["O", 0.483, 0.0264, 0.1528], ["Mg", 0.4137, 0.6712, 0.9485], ["Sc", 0.3572, 0.1606, 0.113], ["Mg", 0.1715, 0.9541, 0.2479], ["O", 0.6077, 0.1747, 0.3151], ["O", 0.005, 0.5276, 0.8839], ["Mg", 0.9953, 0.6365, 0.1833], ["O", 0.7406, 0.1035, 0.1291], ["Mg", 0.26, 0.4184, 0.9728], ["Sc", 0.5458, 0.9929, 0.5594], ["Sc", 0.4903, 0.4834, 0.1391], ["O", 0.4552, 0.6476, 0.4513], ["O", 0.6729, 0.646, 0.9736], ["Sc", 0.6084, 0.522, 0.8558], ["Sc", 0.3147, 0.7849, 0.4517], ["O", 0.2192, 0.2848, 0.0825], ["O", 0.6294, 0.4113, 0.2325], ["N", 0.5195, 0.6598, 0.7749], ["O", 0.4075, 0.1328, 0.9245], ["O", 0.7358, 0.956, 0.8999], ["Mg", 0.6444, 0.2526, 0.1447], ["O", 0.2573, 0.7715, 0.0194], ["O", 0.9087, 0.8136, 0.4825], ["N", 0.1475, 0.5384, 0.1049], ["O", 0.8413, 0.1715, 0.7917], ["O", 0.9926, 0.145, 0.5032], ["Sc", 0.6288, 0.9721, 0.0533], ["Sc", 0.6556, 0.7813, 0.8436], ["Sc", 0.7416, 0.6866, 0.1343], ["Sc", 0.3815, 0.4899, 0.7578], ["Sc", 0.2558, 0.7891, 0.7298], ["N", 0.1294, 0.36, 0.4294], ["O", 0.8576, 0.0108, 0.315], ["O", 0.8291, 0.7318, 0.8], ["N", 0.4023, 0.8613, 0.6081], ["Sc", 0.8999, 0.1745, 0.2373], ["O", 0.3465, 0.4279, 0.5846], ["Sc", 0.7193, 0.3053, 0.7546], ["Mg", 0.0696, 0.5358, 0.44], ["Sc", 0.9459, 0.3133, 0.4972], ["O", 0.7242, 0.0666, 0.5258], ["N", 0.5516, 0.9111, 0.3989], ["O", 0.9654, 0.5953, 0.5841], ["O", 0.5723, 0.1153, 0.7192], ["O", 0.8584, 0.5249, 0.1069], ["Sc", 0.3755, 0.8852, 0.0982], ["Mg", 0.0715, 0.7776, 0.4179], ["O", 0.6706, 0.2579, 0.9494], ["Sc", 0.2677, 0.0005, 0.5943], ["O", 0.3738, 0.4509, 0.2784], ["Sc", 0.5445, 0.7669, 0.29], ["O", 0.448, 0.6667, 0.1386], ["O", 0.2255, 0.9964, 0.4155], ["N", 0.2802, 0.9702, 0.7912], ["O", 0.077, 0.1231, 0.2506], ["Sc", 0.0862, 0.1557, 0.0599], ["O", 0.1892, 0.1623, 0.6384], ["N", 0.0782, 0.804, 0.8357], ["N", 0.9697, 0.9993, 0.0282], ["Sc", 0.1681, 0.1745, 0.3971], ["Mg", 0.6992, 0.2463, 0.451], ["O", 0.9319, 0.5721, 0.34], ["O", 0.8405, 0.3053, 0.345], ["Mg", 0.3213, 0.515, 0.4349], ["O", 0.056, 0.8205, 0.2487], ["N", 0.9381, 0.2578, 0.0758], ["O", 0.5502, 0.3471, 0.471], ["Sc", 0.9109, 0.8979, 0.1702], ["Sc", 0.2645, 0.6708, 0.2039], ["Mg", 0.8, 0.4632, 0.2586], ["Sc", 0.1921, 0.3399, 0.6373], ["Mg", 0.4748, 0.2939, 0.315], ["Mg", 0.206, 0.3958, 0.2299], ["Mg", 0.4043, 0.0233, 0.3433], ["N", 0.4485, 0.4805, 0.9558], ["O", 0.4767, 0.2905, 0.1085], ["N", 0.9216, 0.9713, 0.6823], ["Sc", 0.8197, 0.6609, 0.4536], ["Mg", 0.8486, 0.6043, 0.9357], ["O", 0.6342, 0.8768, 0.6872], ["N", 0.5462, 0.3741, 0.7497], ["Sc", 0.4952, 0.2919, 0.9149], ["N", 0.6878, 0.6337, 0.311], ["N", 0.9028, 0.7496, 0.0585], ["O", 0.0155, 0.3392, 0.6747], ["Sc", 0.8326, 0.1489, 0.9754], ["N", 0.1568, 0.8168, 0.581], ["Mg", 0.2594, 0.1636, 0.8196], ["Sc", 0.6732, 0.0104, 0.3044], ["O", 0.4125, 0.1139, 0.533], ["O", 0.33, 0.1849, 0.2956], ["Sc", 0.5908, 0.526, 0.4252], ["Sc", 0.1288, 0.657, 0.9391], ["O", 0.1008, 0.1249, 0.8746], ["O", 0.505, 0.8692, 0.9474], ["Sc", 0.1555, 0.9444, 0.9273], ["Sc", 0.9097, 0.8615, 0.9102], ["Sc", 0.0071, 0.1341, 0.7151], ["O", 0.2667, 0.6225, 0.8247], ["O", 0.7885, 0.3284, 0.5877], ["O", 0.6783, 0.6117, 0.5534], ["N", 0.6817, 0.8576, 0.1779]]}, "structure_after_r2scan": {"lattice_angstrom": [[11.322, 0.102, 0.032], [0.102, 11.162, 0.075], [0.032, 0.075, 11.142]], "sites_fractional": [["N", 0.3391, 0.8386, 0.2663], ["O", 0.78, 0.4653, 0.816], ["Sc", 0.5451, 0.7338, 0.6128], ["N", 0.2789, 0.343, 0.8004], ["Sc", 0.9915, 0.7936, 0.666], ["Sc", 0.7453, 0.0259, 0.7235], ["Mg", 0.992, 0.4272, 0.0415], ["Sc", 0.8883, 0.9963, 0.4967], ["N", 0.2081, 0.6463, 0.3859], ["Sc", 0.9316, 0.4915, 0.7262], ["O", 0.2372, 0.0151, 0.0847], ["Sc", 0.4685, 0.2779, 0.6133], ["Sc", 0.4569, 0.9916, 0.8121], ["O", 0.479, 0.025, 0.1539], ["Mg", 0.4098, 0.668, 0.9487], ["Sc", 0.3552, 0.1615, 0.1112], ["Mg", 0.1745, 0.9538, 0.247], ["O", 0.6043, 0.1722, 0.3154], ["O", 0.0054, 0.5275, 0.8851], ["Mg", 0.9944, 0.6325, 0.184], ["O", 0.7406, 0.1017, 0.1304], ["Mg", 0.2597, 0.4183, 0.972], ["Sc", 0.5431, 0.995, 0.5582], ["Sc", 0.4897, 0.4823, 0.1386], ["O", 0.4619, 0.6478, 0.4525], ["O", 0.6735, 0.6436, 0.9756], ["Sc", 0.6062, 0.5235, 0.8559], ["Sc", 0.3177, 0.7884, 0.4509], ["O", 0.2158, 0.2845, 0.0807], ["O", 0.6307, 0.4123, 0.2262], ["N", 0.5177, 0.665, 0.7791], ["O", 0.4078, 0.1333, 0.9228], ["O", 0.7367, 0.9572, 0.9012], ["Mg", 0.6432, 0.2522, 0.1458], ["O", 0.2568, 0.7721, 0.018], ["O", 0.9135, 0.8138, 0.4817], ["N", 0.147, 0.5396, 0.107], ["O", 0.8388, 0.1729, 0.7894], ["O", 0.9892, 0.1452, 0.4988], ["Sc", 0.6269, 0.9752, 0.0544], ["Sc", 0.6568, 0.7831, 0.848], ["Sc", 0.7417, 0.6872, 0.1359], ["Sc", 0.3791, 0.4879, 0.7564], ["Sc", 0.2601, 0.7887, 0.7311], ["N", 0.1268, 0.3568, 0.4272], ["O", 0.8571, 0.0066, 0.3144], ["O", 0.8302, 0.7322, 0.8028], ["N", 0.4031, 0.8637, 0.6114], ["Sc", 0.8999, 0.1712, 0.2376], ["O", 0.3432, 0.4279, 0.5831], ["Sc", 0.7187, 0.3095, 0.7494], ["Mg", 0.0759, 0.5359, 0.4408], ["Sc", 0.9438, 0.3159, 0.4925], ["O", 0.7224, 0.0635, 0.5229], ["N", 0.5482, 0.9097, 0.3999], ["O", 0.972, 0.5975, 0.5867], ["O", 0.5724, 0.1205, 0.7161], ["O", 0.8622, 0.525, 0.1083], ["Sc", 0.3758, 0.8846, 0.0944], ["Mg", 0.0764, 0.7796, 0.4194], ["O", 0.6698, 0.256, 0.95], ["Sc", 0.2659, 0.0012, 0.5953], ["O", 0.3705, 0.45, 0.2756], ["Sc", 0.5431, 0.7656, 0.2912], ["O", 0.4471, 0.6658, 0.138], ["O", 0.2294, 0.9938, 0.4147], ["N", 0.2806, 0.9706, 0.794], ["O", 0.0759, 0.1194, 0.2497], ["Sc", 0.0853, 0.1554, 0.0578], ["O", 0.1837, 0.1622, 0.634], ["N", 0.0782, 0.8046, 0.8366], ["N", 0.972, 0.9979, 0.0269], ["Sc", 0.1656, 0.1723, 0.3978], ["Mg", 0.6969, 0.2444, 0.4484], ["O", 0.9353, 0.5668, 0.3436], ["O", 0.8376, 0.3028, 0.3416], ["Mg", 0.3309, 0.5189, 0.4332], ["O", 0.0629, 0.8189, 0.2475], ["N", 0.9361, 0.2571, 0.0745], ["O", 0.5482, 0.3477, 0.4697], ["Sc", 0.9171, 0.8967, 0.1701], ["Sc", 0.2632, 0.6709, 0.2047], ["Mg", 0.7983, 0.4627, 0.258], ["Sc", 0.1893, 0.3398, 0.6346], ["Mg", 0.4703, 0.292, 0.3158], ["Mg", 0.207, 0.3928, 0.2322], ["Mg", 0.4047, 0.022, 0.3372], ["N", 0.446, 0.4783, 0.9544], ["O", 0.4755, 0.2885, 0.1093], ["N", 0.9192, 0.9718, 0.684], ["Sc", 0.8261, 0.6601, 0.4573], ["Mg", 0.8478, 0.6028, 0.9373], ["O", 0.6314, 0.8798, 0.6905], ["N", 0.5456, 0.3775, 0.7476], ["Sc", 0.4978, 0.2897, 0.915], ["N", 0.6941, 0.631, 0.3156], ["N", 0.901, 0.7506, 0.0603], ["O", 0.012, 0.3398, 0.6713], ["Sc", 0.8305, 0.1495, 0.9745], ["N", 0.1599, 0.8195, 0.5828], ["Mg", 0.2579, 0.1632, 0.82], ["Sc", 0.6741, 0.0074, 0.3071], ["O", 0.4087, 0.1164, 0.5371], ["O", 0.3263, 0.1861, 0.2946], ["Sc", 0.5997, 0.5271, 0.4357], ["Sc", 0.1278, 0.6565, 0.9402], ["O", 0.0992, 0.126, 0.872], ["O", 0.5074, 0.8745, 0.9477], ["Sc", 0.1546, 0.9427, 0.9287], ["Sc", 0.9087, 0.8627, 0.9086], ["Sc", 0.0045, 0.1361, 0.7142], ["O", 0.2661, 0.6212, 0.8268], ["O", 0.7842, 0.3306, 0.5808], ["O", 0.6852, 0.6152, 0.5599], ["N", 0.6758, 0.8563, 0.1794]]}, "run_times": ["r²SCAN and HSE06 on the channel's crystal in our DFT code (4 atoms): 11 s on 16 vCPUs (Intel Xeon).", "melt and quench of the insulator on the channel with PET-MAD, 10 runs (300 atoms): 1,088 to 1,897 s each on 16 vCPUs (AMD EPYC, Intel Xeon).", "r²SCAN relaxation of the stack in our DFT code, 10 runs (390 atoms): 374 to 1,175 s each on 16 vCPUs (AMD EPYC, Intel Xeon).", "melt, quench and vibrations of the glass with PET-MAD, on its energy's gradient, 6 runs (115 atoms): 2,660 to 3,699 s each on 4 vCPUs (AMD EPYC, Intel Xeon).", "r²SCAN relaxation of the glass in our DFT code, 6 runs (115 atoms): 99 to 549 s each on 16 vCPUs (AMD EPYC, Intel Xeon).", "levels of the glass in our DFT code, once with HSE06 and twice with dielectric-dependent PBE0, 6 runs (115 atoms): 257 to 575 s each on 16 vCPUs (AMD EPYC, Intel Xeon)."]}